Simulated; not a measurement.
{"formula": "CsKGa2I8", "space_group": "R-3", "property": "electric field gradients and quadrupole couplings", "method": {"name": "r²SCAN+rVV10", "program": "dft", "known_error": "In our tests on 74 crystals, 83 quadrupole couplings of various elements lay typically 10% from the measured ones, and within 25% four times in five, though small ones can be far off."}, "notes": ["The gradients are for atoms at rest. Vzz is the tensor's principal value of largest size. A coupling is the size of eQVzz/h, for the isotope's tabulated quadrupole moment Q (Stone, IAEA, INDC(NDS)-0833, 2021). A site's number counts its element's sites in the structure's order.", "Spin–orbit coupling is left out, which can move the gradients at and beside I. In our tests it moved some heavy elements' by next to nothing, and Bi's in Bi₂Se₃ by over half.", "The remaining notes are on the crystal's structure and ground state.", "The gap of a halide in r²SCAN+rVV10 is typically 25 to 35% too narrow, by our tests.", "With spin–orbit coupling a gap in r²SCAN+rVV10 is usually too narrow, so it needn't be nearer the real one than the gap without."], "structure": {"cell": {"a": 7.542, "c": 32.006}, "sites": [["Cs", "3a", 0, 0, 0], ["K", "3b", 0, 0, 0.5], ["Ga", "6c", 0, 0, 0.2565], ["I", "6c", 0, 0, 0.3361], ["I", "18f", 0.009, 0.3816, 0.5633]], "relaxed_in": "r²SCAN+rVV10", "starting_structure": "a calculated one from the Alexandria database"}, "values": {"sites": {"Cs": {"Vzz_1e21_V_per_m2": -2.23, "asymmetry": 0.0, "isotope": "133Cs", "quadrupole_coupling_size_MHz": 0.185, "highest_NQR_line_MHz": 0.04}, "K": {"Vzz_1e21_V_per_m2": -0.167, "asymmetry": 0.0, "isotope": "39K", "quadrupole_coupling_size_MHz": 0.244, "highest_NQR_line_MHz": 0.122}, "Ga": {"Vzz_1e21_V_per_m2": -1.01, "asymmetry": 0.0, "isotope": "69Ga", "quadrupole_coupling_size_MHz": 4.16, "highest_NQR_line_MHz": 2.08}, "I1": {"Vzz_1e21_V_per_m2": 59.7, "asymmetry": 0.0, "Vzz_axis": "along c (towards a neighbouring Ga)", "isotope": "127I", "quadrupole_coupling_size_MHz": 994, "highest_NQR_line_MHz": 298}, "I2": {"Vzz_1e21_V_per_m2": 55.7, "asymmetry": 0.15, "Vzz_axis": "towards a neighbouring Ga", "isotope": "127I", "quadrupole_coupling_size_MHz": 926, "highest_NQR_line_MHz": 277}}}, "ground_state": {"method": "r²SCAN+rVV10", "program": "dft", "energy_above_hull_meV_per_atom": 11, "magnetic_order": "none"}, "notes_on_the_results": {"notes": ["By Löwdin's projections, I1's p orbital along the axis of Vzz holds 1.46 electrons, and the two across it 1.88 each on average; I2's p orbital along the axis of Vzz holds 1.49 electrons, and the two across it 1.90 each on average. These counts move charge from anions to cations, so they compare only between sites with like neighbours, and to about 0.03 electron. In our tests such counts followed large changes of a gradient, but not always those of about 10%."]}, "run_times": {"this_property": ["r²SCAN+rVV10 single point with electric field gradients (12 atoms, 81 k-points): 13 s on 16 vCPUs (Intel Xeon).", "r²SCAN+rVV10 single point (12 atoms, 81 k-points): 12 s on 16 vCPUs (Intel Xeon).", "Together these used 6.7 vCPU-minutes."]}}